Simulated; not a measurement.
{"formula": "K2CeSnSe4", "space_group": "P2/m", "property": "effective masses", "method": {"name": "r²SCAN+rVV10 without spin–orbit coupling or phonons, as the bare bands' conductivity masses, averaged over each edge's carriers at 300 K", "program": "The DFT code and BoltzTraP2 26.3.1"}, "notes": ["A carrier's mass is the harmonic mean over directions.", "The distance to the next band is the least at one k-point, among the states within 0.1 eV of the edge.", "The moments are held in their order, which a real crystal may have lost at 300 K. Another order, even of nearly the same energy, can halve or double a heavy mass.", "Values are capped at 50 mₑ. A heavier mass is only rough, and the interpolation's noise can make it far too light.", "The remaining notes are on the crystal's structure and ground state.", "r²SCAN leaves the 4f electron of trivalent Ce at the Fermi level, which can make an insulator a metal. A partly filled 4f shell has several states in r²SCAN, and a calculation can end in one that is up to 0.1 eV per atom above the lowest.", "The ground state's two gaps alone don't show whether spin–orbit coupling has inverted the bands.", "With spin–orbit coupling a gap in r²SCAN+rVV10 is usually too narrow, unless the bands are inverted, so it needn't be nearer the real one than the gap without.", "r²SCAN+rVV10 can choose the wrong magnetic order, or give one to a crystal that really has none."], "caution": "Some of these results are doubtful; see the notes after them.", "values": {"electron_mass_mₑ": 41, "electron_masses_by_direction_mₑ": {"along b": 14, "along a": "over 50", "normal to the ab plane": "over 50"}, "electron_density_of_states_mass_mₑ": 30, "effective_density_of_conduction_states_at_300_K_per_cm3": 4.2e+21, "distance_to_the_next_conduction_band_of_its_spin_eV": 0.0, "hole_mass_mₑ": 1.4, "hole_masses_by_direction_mₑ": {"at 5° from a": 0.61, "along b": 2.8, "at 5° from the normal to the ab plane": 10}, "hole_density_of_states_mass_mₑ": 2.7, "effective_density_of_valence_states_at_300_K_per_cm3": 1.1e+20, "distance_to_the_next_valence_band_of_its_spin_eV": 0.0}, "structure": {"cell": {"a": 7.504, "b": 4.285, "c": 7.819, "beta": 107.88}, "sites": [["K", "1a", 0, 0, 0], ["K", "1e", 0.5, 0.5, 0], ["Ce", "1f", 0, 0.5, 0.5], ["Sn", "1g", 0.5, 0, 0.5], ["Se", "2m", 0.2286, 0, 0.7075], ["Se", "2n", 0.2499, 0.5, 0.2918]], "relaxed_in": "r²SCAN+rVV10", "starting_structure": "a calculated one from the Alexandria database"}, "ground_state": {"method": "r²SCAN+rVV10", "program": "dft", "energy_above_hull_meV_per_atom": 43, "magnetic_order": "antiferromagnetic", "kind_of_order_is_decided_in_this_method": false}, "notes_on_the_results": {"notes": ["Spin–orbit coupling, which is left out, takes much of r²SCAN+rVV10's gap, so the real masses may be far from these, and even several times lighter.", "Electrons: 14.3 mₑ along b, 410 along a and 6600 normal to the ab plane, with a harmonic mean of 41.3. Their density-of-states mass, with all bands and valleys, is 30.3 mₑ. At the edge's own wavevector, the next band of its spin lies 0.02 eV higher. Among the states within 0.1 eV of the edge, that vertical distance falls to zero.", "HSE06 leaves no gap, so the real crystal may be a semimetal without these band edges.", "The conduction band may be cerium's 4f, which r²SCAN misplaces.", "The magnetic cell is twice as large as the crystal's primitive cell. That folds the bands, so the next band can be the same one, brought from another wavevector.", "The remaining notes are on the crystal's structure and ground state.", "The magnetic order is undecided, since the lowest states are too close to rank with confidence.", "In r²SCAN+rVV10, a gap as narrow as this crystal's is often half the real one, or less.", "The moments vanish in a run with spin–orbit coupling, so the magnetic order that is given may exist only without it.", "Its Ce comes out tetravalent, with no moment, which is doubtful in a compound without N, O, F or Cl: in our tests Ce was trivalent in all 30 such compounds that had a gap and a measured structure, though most of their formulas ask for that. So the real crystal, if it exists, may have moments on Ce, and then a narrower gap or none, whatever the method's usual error."], "on_the_method": {"known_error": "We have no test on magnets or on bands as narrow as its electrons', whose masses depend strongly on the functional, and whose real carriers often hop as small polarons."}}, "run_times": {"this_property": ["r²SCAN+rVV10 single point with band energies, 6 runs (16 atoms, 84 k-points, spin-polarised): from 15 s (bands at 1 k-point) to 3.6 min (bands at 320 k-points) on 16 vCPUs (Intel Xeon), summing to 11 min.", "BoltzTraP2, band interpolation and Boltzmann transport (16 atoms, 26 bands, 548 irreducible k-points): 8 s on 4 vCPUs (Intel Xeon).", "Together these used 3.0 vCPU-hours."]}}